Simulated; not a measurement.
{"formula": "Au6SnSb2", "space_group": "Fdd2", "property": "orbital make-up of the electronic states", "method": {"name": "r²SCAN, with Löwdin's projections of the states", "program": "our DFT code", "known_error": "In our tests on 61 crystals, our DFT code and VASP agreed within 0.05 eV on a centre and 1 point on a share nine times in ten, but another choice of orbitals often changes a share by 10 to 60% of itself, and typically moves a centre by 0.1 eV, or by 0.3 for an early metal's d and 0.7 for a metal's p."}, "notes": ["Our DFT code projects the states on free atoms' orbitals, made orthogonal by Löwdin's method, and our own script averages over energy, so counts and shares are approximate.", "A shell's centre is the mean energy of the middle 80% of its filled states, over all its element's atoms, and its marks are the means around their 10% and 90% points. Its count includes its share of the bonds, so a formally empty shell has one too.", "Energies are from the Fermi level, and states are counted down to −12 eV, or −17 for Sn 5s, Sn 5p, Sb 5s and Sb 5p. A shell may have gaps between its marks, so its centre is a mean and needn't be a level. Weight in a distant band can pull a mark far out, and the centre too.", "Densities of states are of both spins, and are converged to about 5%, except beside narrow peaks and in dips. Those at the Fermi level are averaged over about 0.1 eV, so beside a steep edge they take in its tail.", "The rest of the states lies in shells that aren't named, such as most elements' outer s, or in no orbital, as between the atoms. Most metals' empty p shells aren't projected on, so their neighbours' counts and shares take in part of that weight.", "These states are calculated without spin–orbit coupling, which would split Au 5d, Sb 5p and Sn 5p."], "values": {"filled_shells": {"Au 5d": {"electrons_per_atom": 9.7, "centre_eV": -4.63, "lower_mark_eV": -6.1, "upper_mark_eV": -3.0}, "Sn 5s": {"electrons_per_atom": 1.6, "centre_eV": -7.55, "lower_mark_eV": -9.6, "upper_mark_eV": -1.9}, "Sn 5p": {"electrons_per_atom": 2.7, "centre_eV": -3.89, "lower_mark_eV": -7.1, "upper_mark_eV": -0.7}, "Sb 5s": {"electrons_per_atom": 1.8, "centre_eV": -9.58, "lower_mark_eV": -11.3, "upper_mark_eV": -2.6}, "Sb 5p": {"electrons_per_atom": 3.5, "centre_eV": -3.8, "lower_mark_eV": -6.8, "upper_mark_eV": -0.6}}, "states_at_the_fermi_level_per_eV_per_atom": 0.32, "mean_states_per_eV_per_atom_in_ranges_from_the_fermi_level": {"−1.5 to 0 eV": 0.37, "−0.3 to 0 eV": 0.34, "0 to 0.3 eV": 0.34, "0 to 1.5 eV": 0.34}, "shares_at_the_fermi_level_percent": {"Sb 5p": 38, "Au 5d": 21, "Sn 5p": 13, "Sb 5s": 3, "Sn 5s": 3, "the rest": 24}, "states_at_the_fermi_level_per_eV_per_atom_of_its_element": {"Au 5d": 0.099, "Sn 5s": 0.073, "Sn 5p": 0.37, "Sb 5s": 0.037, "Sb 5p": 0.55}}, "structure": {"cell": {"a": 12.511, "b": 17.987, "c": 7.014}, "sites": [["Au", "16b", 0.0312, 0.0933, 0], ["Au", "16b", 0.0688, 0.1616, 0.3569], ["Au", "16b", 0.1009, 0.0385, 0.6384], ["Sn", "8a", 0, 0, 0.3044], ["Sb", "16b", 0.0058, 0.3066, 0.2189]], "relaxed_in": "r²SCAN", "starting_structure": "a calculated one from the Alexandria database"}, "ground_state": {"method": "r²SCAN", "program": "our DFT code", "energy_above_hull_meV_per_atom": 69, "magnetic_order": "none"}, "notes_on_the_results": {"notes": ["Within 1.5 eV of the Fermi level the density of states, per eV and atom and averaged over about 0.1 eV, is highest (0.45) at the lower end of that range. Within 1.5 eV of the Fermi level it is lowest (0.28) at +0.35 eV."]}, "run_times": {"this_property": ["Our DFT code, r²SCAN single point with density of states (18 atoms, 6×6×6 k-mesh, 12×12×12 k-mesh for the density of states): 2.4 min on 16 vCPUs (AMD EPYC)."]}}